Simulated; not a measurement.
{"formula": "Y2Sc4Au3C3", "space_group": "C2/c", "property": "Mössbauer parameters", "of": {"nucleus": "197Au"}, "method": {"name": "r²SCAN", "program": "dft", "known_error": "Those of linear gold(I) were 11 to 38% too small, and those of square-planar gold(III) up to 1.9 mm/s off, most of all where the measured one is near zero. These runs use the DFT code's usual PAW data, as the ground state did."}, "notes": ["The hyperfine field rests on the calculated magnetic order, leaves out its orbital and dipolar parts, which can be as large, and isn't given as a value. It has hardly been tested at this nucleus, and may be several times off.", "Spin–orbit coupling is left out, which can move the gradients at and beside Au. In our tests it moved some heavy elements' by next to nothing, and Bi's in Bi₂Se₃ by over half.", "The gradients are those of the magnetic state, whose order, uneven filling of the orbitals or slight distortion can give a site a gradient or an asymmetry that the structure's symmetry forbids.", "The line was fitted to shifts from −1.47 to +2.45 mm/s, so one outside that range may be further off."], "caution": "The crystal's structure or ground state is in some doubt; see the notes after the results.", "structure": {"cell": {"a": 10.363, "b": 5.969, "c": 14.148, "beta": 104.2}, "sites": [["Y", "8f", 0.0447, 0.0813, 0.8901], ["Sc", "8f", 0.1119, 0.4118, 0.083], ["Sc", "8f", 0.2254, 0.4184, 0.4171], ["Au", "4e", 0, 0.4756, 0.25], ["Au", "8f", 0.2177, 0.1321, 0.2503], ["C", "4c", 0.25, 0.25, 0], ["C", "8f", 0.0845, 0.2561, 0.4991]], "relaxed_in": "r²SCAN", "starting_structure": "a calculated one from the Open Quantum Materials Database"}, "values": {"sites": {"Au1": {"isomer_shift_mm_per_s": null, "quadrupole_splitting_mm_per_s": 3.52, "Vzz_1e21_V_per_m2": 33.1, "asymmetry": 0.1, "Vzz_axis": "at 38° to its shortest bond (to Sc)", "contact_hyperfine_field_T": null}, "Au2": {"isomer_shift_mm_per_s": null, "quadrupole_splitting_mm_per_s": 2.36, "Vzz_1e21_V_per_m2": 22.2, "asymmetry": 0.18, "Vzz_axis": "at 36° to its shortest bond (to Sc)", "contact_hyperfine_field_T": null}}}, "ground_state": {"method": "r²SCAN", "program": "dft", "energy_above_hull_meV_per_atom": 51, "magnetic_order": "ferromagnetic", "kind_of_order_is_decided_in_this_method": false}, "notes_on_the_results": {"notes": ["The parameters are for atoms at rest. Velocities are for the γ ray of 77.3 keV. The splitting has the sign of eQVzz, for the ground level's tabulated quadrupole moment Q of +547 mb (Stone, IAEA, INDC(NDS)-0833, 2021). A site's number counts its element's sites in the structure's order.", "At Au1 the isomer shift comes out as +5.78 mm/s.", "At Au1 the calculation gives a contact hyperfine field of −8.1 T, counted as positive along the crystal's net spin moment.", "At Au2 the isomer shift comes out as +5.83 mm/s.", "At Au2 the calculation gives a contact hyperfine field of −12.8 T, counted as positive along the crystal's net spin moment.", "By Löwdin's projections in the DFT code, Au1's d orbitals hold 9.68 electrons, and dxy + dx²−y² − (dxz + dyz)/2 − dz² is +0.04, with z along the axis of Vzz; Au2's d orbitals hold 9.66 electrons, and dxy + dx²−y² − (dxz + dyz)/2 − dz² is +0.04, with z along the axis of Vzz. These counts move charge from anions to cations, so they compare only between sites with like neighbours, and to about 0.03 electron. A positive imbalance makes Vzz more positive, but uneven p orbitals, which aren't counted, often outweigh it.", "The isomer shift is against a source in Pt, from the density at the nucleus by a straight line that is fitted to the measured shifts of 12 sites. It misses those by nearly a fifth of their range, so the shift isn't given as a value.", "The remaining notes are on the crystal's structure and ground state.", "The magnetic order is undecided, since the lowest states are too close to rank with confidence. DFT often gives a metal weak moments that the real one lacks, so this one's may not be real."]}, "run_times": {"this_property": ["r²SCAN single point with electric field gradients (24 atoms, 484 k-points, spin-polarised): 9.0 min on 16 vCPUs (Intel Xeon).", "r²SCAN single point with electric field gradients on a coarser k-mesh as a check (24 atoms, 243 k-points, spin-polarised): 3.9 min on 16 vCPUs (Intel Xeon).", "r²SCAN single point (24 atoms, 243 k-points, spin-polarised): 3.7 min on 16 vCPUs (Intel Xeon).", "Together these used 4.4 vCPU-hours."]}}